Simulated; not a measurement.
{"material": "AlN with Sc on 25% of the cation sites, as a (0001) film at +1% biaxial strain", "wanted": "its permittivity, stiffness and piezoelectric constants", "series": ["AlN with n Sc on cation sites, in a cell of 48 formula units, as a film at +1% strain: the number n changes", "AlN with 12 Sc on cation sites, in a cell of 48 formula units, as a film: the strain changes"], "method": "Plane-wave PAW DFT in our DFT code, at 0 K, in a neutral periodic cell of 48 formula units, Al36Sc12N48, with a smooth cutoff centred at 570 eV (510 in HSE06). Structures were searched with the learned potential PET-MAD, and relaxed on the forces of r²SCAN+rVV10. The cations are in one fixed quasi-random arrangement. The film is a bulk cell with no surfaces, whose plane is held at this strain from the same composition's stress-free wurtzite phase (positive is tensile). Its height is free. Values in r²SCAN, PBEsol and LDA are each relaxed again in that functional, on its own lattice. Gaps are between the last filled and the first empty level on four k-points that include Γ, after a search for lower electronic states, and HSE06's are on the r²SCAN+rVV10 structures. Optical permittivities and Born charges are by perturbation theory, on k-points that our DFT code refines. The ions' harmonic response, the stiffness and the Berry phases are by finite differences on the k-point (¼, ¼, ¼).", "definitions": "Permittivities are relative and at fixed strain, stiffnesses are at fixed field, and piezoelectric constants are the proper ones. All are those of one domain, with no part from moving walls, hopping defects or a change of phase. Axis 3 is c, from a cation to the anion that it bonds along c, and the tensors are averaged about it. d33f = e33/C33 and e31f = e31 − e33·C13/C33 are a clamped film's, kt² = e33²/(e33² + ε₀·ε33·C33), and the sound speed is the longitudinal one at open circuit. Stiffnesses are the slopes of the stress in the strained state, and C13 is that of σ3. The effective polar frequency is that at which one vibration with all the Born charges' strength would give the ions' part of the permittivity. The shifts are means along axis 3, for a field or a strain along it, and linearity is tested only there. Coordinations are Hoppe's effective ones.", "known_errors": ["Mean errors of r²SCAN+rVV10 against measurements at room temperature, with marks that were set beforehand: undoped wurtzites' stiffness, 5% on 15 values (mark 10%); undoped wurtzites' piezoelectric constants, 17% on 6 values (mark 20%); undoped wurtzites' static permittivity, 8% on 5 values (mark 15%); AlScN's stiffness, 5% on 14 values (mark 10%) and 8% on 6 changes with doping (mark 50%); AlScN's piezoelectric constants e, 10% on 11 values (mark 20%) and 22% on 2 changes with doping (mark 50%); AlScN's piezoelectric constants d, 13% on 7 values (mark 30%); d33 in wurtzite alloys other than AlScN, 57% on 4 values (mark 30%), which misses; their gain in d33, 37% on 6 changes with doping (mark 50%); AlN alloys' coupling, 36% on 7 values (mark 30%) and 65% on 2 changes with doping (mark 50%), which misses; AlN alloys' sound speed, 6% on 5 values (mark 7%) and 20% on 3 changes with doping (mark 50%); AlN alloys' static permittivity, 19% on 8 values (mark 20%); wurtzites' optical permittivity, 12% on 11 values (mark 10%) and 37% on 5 changes with doping (mark 50%), which misses.", "For AlN and its alloys alone, the sizes were off by these amounts: static permittivity −35 to +15% (9 values); constants e −13 to +24% (14 values); constants d −22 to +28% (9 values); coupling −4 to +94% (7 values); stiffness −16 to +14% (19 values); optical permittivity −6 to −3% (3 values).", "Most alloys' measured values are films' or resonators', and laboratories differ by up to about half, so that error may not all be the method's. Strained films, GaN's piezoelectric constants and hosts other than AlN, GaN and ZnO weren't checked against measurements.", "Against denser k-meshes, in three alloys, the semilocal permittivities, stiffnesses and e33 moved by 0.2% at most, and the shears' e by under 2%.", "In 8 polar cells VASP, along our DFT code's patterns of shifts, differed on average by 12.6% in the ions' part of ε33, 1.2% in e33 and 0.3% in C33.", "In 12 nitride alloys, the standard deviation between two or three quasi-random arrangements was 0 to 8% in e33, 1 to 12% in d33f and 0 to 5% in ε33."], "phases": {"wurtzite": {"static_permittivity_33": {"r²SCAN+rVV10": 12.62, "r²SCAN": 12.62, "PBEsol": 13.58, "LDA": 13.38}, "static_permittivity_11": {"r²SCAN+rVV10": 9.18, "r²SCAN": 9.22, "PBEsol": 9.72, "LDA": 9.52}, "optical_permittivity_33": {"r²SCAN+rVV10": 5.04, "r²SCAN": 5.02, "PBEsol": 5.52, "LDA": 5.45}, "optical_permittivity_11": {"r²SCAN+rVV10": 4.81, "r²SCAN": 4.79, "PBEsol": 5.22, "LDA": 5.16}, "e33_C_per_m2": {"r²SCAN+rVV10": 2.56, "r²SCAN": 2.48, "PBEsol": 2.72, "LDA": 2.87}, "e31_C_per_m2": {"r²SCAN+rVV10": -0.69, "r²SCAN": -0.66, "PBEsol": -0.73, "LDA": -0.77}, "e15_C_per_m2": {"r²SCAN+rVV10": -0.2, "r²SCAN": -0.18, "PBEsol": -0.21, "LDA": -0.22}, "d33f_pm_per_V": {"r²SCAN+rVV10": 11.45, "r²SCAN": 10.96, "PBEsol": 13.73, "LDA": 14.14}, "e31f_C_per_m2": {"r²SCAN+rVV10": -2.15, "r²SCAN": -2.03, "PBEsol": -2.46, "LDA": -2.68}, "thickness_coupling_kt2_percent": {"r²SCAN+rVV10": 20.8, "r²SCAN": 19.6, "PBEsol": 23.7, "LDA": 25.5}, "C33_GPa": {"r²SCAN+rVV10": 224, "r²SCAN": 226, "PBEsol": 198, "LDA": 203}, "C11_GPa": {"r²SCAN+rVV10": 322, "r²SCAN": 320, "PBEsol": 303, "LDA": 319}, "C12_GPa": {"r²SCAN+rVV10": 141, "r²SCAN": 137, "PBEsol": 139, "LDA": 149}, "C13_GPa": {"r²SCAN+rVV10": 128, "r²SCAN": 125, "PBEsol": 126, "LDA": 135}, "C44_GPa": {"r²SCAN+rVV10": 113, "r²SCAN": 113, "PBEsol": 106, "LDA": 111}, "sound_speed_along_c_km_per_s": {"r²SCAN+rVV10": 9.2, "r²SCAN": 9.2, "PBEsol": 8.83, "LDA": 8.92}, "gap_eV": {"r²SCAN+rVV10": 3.71, "r²SCAN": 3.75, "PBEsol": 3.21, "LDA": 3.16, "HSE06": 4.59}, "lattice_constants_A": {"r²SCAN+rVV10": [3.252, 4.943], "r²SCAN": [3.255, 4.958], "PBEsol": [3.259, 4.93], "LDA": [3.235, 4.878]}, "what_explains_them_in_r²SCAN+rVV10": {"c_over_a": 1.52, "mean_u": 0.396, "least_and_most_buckling_of_a_column_A": [0.29, 0.59], "volume_per_cation_site_A3": 22.64, "density_g_per_cm3": 3.336, "by_element": {"Al": {"coordination": 4.0, "bond_A": 1.909, "bader_charge_e": 2.49, "born_charge_11_33_e": [2.61, 2.75], "shift_against_N_pm_per_MV_per_cm": 0.27, "shift_against_N_pm_per_percent_of_strain": 1.12}, "Sc": {"coordination": 4.0, "bond_A": 2.083, "bader_charge_e": 1.89, "born_charge_11_33_e": [2.96, 3.28], "shift_against_N_pm_per_MV_per_cm": 0.47, "shift_against_N_pm_per_percent_of_strain": 2.38}, "N": {"coordination": 3.8, "bond_A": 1.938, "bader_charge_e": -2.34, "born_charge_11_33_e": [-2.7, -2.88]}}, "mean_stress_in_the_plane_GPa": 3.3, "effective_polar_frequency_11_33_per_cm": [616, 499], "ions'_part_of_the_permittivity_33": {"linear": 7.59, "between fields of ±1 MV/cm": 7.57}, "with_the_ions_clamped": {"e33_C_per_m2": -0.43, "C33_GPa": 374}, "ions'_part_of_e33_C_per_m2": {"linear": 2.99, "between strains of ±0.5%": 2.99}}}}, "changes": {"from": "AlN with Sc on 25% of the cation sites, as a (0001) film at 0% biaxial strain", "the wurtzite phase's static permittivity along c": {"r²SCAN+rVV10": 0.65, "r²SCAN": 0.64, "PBEsol": 0.78, "LDA": 0.8, "methods_agree_on_the_sign": "yes"}, "the wurtzite phase's e33, in C/m²": {"r²SCAN+rVV10": 0.31, "r²SCAN": 0.31, "PBEsol": 0.35, "LDA": 0.37, "methods_agree_on_the_sign": "yes"}, "the wurtzite phase's d33 with its plane clamped, in pm/V": {"r²SCAN+rVV10": 2.39, "r²SCAN": 2.29, "PBEsol": 3.17, "LDA": 3.28, "methods_agree_on_the_sign": "yes"}, "the wurtzite phase's thickness coupling kt², in %": {"r²SCAN+rVV10": 4.7, "r²SCAN": 4.5, "PBEsol": 5.6, "LDA": 5.9, "methods_agree_on_the_sign": "yes"}, "the wurtzite phase's C33, in GPa": {"r²SCAN+rVV10": -24, "r²SCAN": -25, "PBEsol": -26, "LDA": -27, "methods_agree_on_the_sign": "yes"}}, "r²SCAN+rVV10_structure_of_the_wurtzite_phase": {"cell_A": [[9.757, 0.0, 0.0], [0.0, 11.267, 0.0], [0.0, 0.0, 9.887]], "fractional_positions": {"Al": "0.9984 0.0044 0.0015; 0.1605 0.2518 0.0025; 0.9985 0.1632 0.2523; 0.1609 0.4126 0.2491; 0.9932 0.0017 0.5032; 0.1525 0.2538 0.5018; 0.9942 0.1690 0.7526; 0.1570 0.4162 0.7536; 0.0000 0.4999 0.9999; 0.0022 0.6704 0.2547; 0.1559 0.9191 0.2572; 0.9944 0.4986 0.5043; 0.1556 0.7530 0.5069; 0.9902 0.6640 0.7488; 0.1581 0.9201 0.7482; 0.3294 0.1733 0.2623; 0.5041 0.4089 0.2590; 0.5098 0.2477 0.5004; 0.3332 0.4954 0.0077; 0.5027 0.7483 0.9983; 0.5078 0.9209 0.2580; 0.5111 0.7510 0.5055; 0.5047 0.9128 0.7467; 0.8366 0.2479 0.0012; 0.6701 0.1607 0.2576; 0.6749 0.9977 0.5058; 0.8343 0.2499 0.5039; 0.6763 0.1649 0.7481; 0.8378 0.4165 0.7548; 0.6661 0.5014 0.9982; 0.8384 0.7490 0.0013; 0.8379 0.9188 0.2541; 0.6777 0.5020 0.5058; 0.8342 0.7506 0.5026; 0.6774 0.6706 0.7551; 0.8405 0.9148 0.7498", "Sc": "0.1559 0.7511 0.9891; 0.3306 0.0006 0.0038; 0.5027 0.2535 0.9995; 0.3324 0.9945 0.4836; 0.3271 0.1660 0.7337; 0.5050 0.4186 0.7372; 0.3313 0.6724 0.2425; 0.3269 0.4960 0.4840; 0.3329 0.6681 0.7402; 0.6733 0.9953 0.9910; 0.8361 0.4133 0.2417; 0.6694 0.6697 0.2410", "N": "0.9992 0.0029 0.1950; 0.1620 0.2479 0.1970; 0.9956 0.1643 0.4446; 0.1441 0.4108 0.4386; 0.9970 0.0059 0.6944; 0.1451 0.2576 0.6922; 0.9984 0.1686 0.9457; 0.1646 0.4170 0.9486; 0.0133 0.5103 0.1903; 0.1545 0.7609 0.1993; 0.9974 0.6638 0.4486; 0.1451 0.9118 0.4474; 0.9977 0.5005 0.6973; 0.1472 0.7559 0.7028; 0.9832 0.6556 0.9381; 0.1542 0.9274 0.9386; 0.3314 0.0033 0.2273; 0.5018 0.2438 0.2138; 0.3292 0.1837 0.4585; 0.5190 0.4124 0.4549; 0.3326 0.9829 0.6971; 0.5158 0.2404 0.6926; 0.3211 0.1750 0.9452; 0.4997 0.4294 0.9466; 0.3343 0.4833 0.2091; 0.5004 0.7674 0.1886; 0.3324 0.6839 0.4627; 0.5204 0.9109 0.4483; 0.3164 0.4916 0.6912; 0.5192 0.7513 0.6960; 0.3408 0.6589 0.9613; 0.4985 0.9050 0.9365; 0.6703 0.9993 0.2034; 0.8331 0.2346 0.1931; 0.6725 0.1621 0.4503; 0.8338 0.4147 0.4526; 0.6733 0.9981 0.7018; 0.8343 0.2523 0.6961; 0.6802 0.1714 0.9378; 0.8344 0.4145 0.9532; 0.6540 0.4924 0.1890; 0.8486 0.7584 0.1932; 0.6713 0.6648 0.4513; 0.8350 0.9154 0.4476; 0.6864 0.5098 0.6986; 0.8351 0.7530 0.6942; 0.6712 0.6683 0.9530; 0.8511 0.9080 0.9408"}}, "run_times": ["one phase's search with PET-MAD, and its r²SCAN+rVV10 relaxations in our DFT code (96 atoms): 156 s on 4 vCPUs (AMD EPYC).", "one phase's search with PET-MAD, and its r²SCAN+rVV10 relaxations in our DFT code (96 atoms): 131 s on 8 vCPUs (AMD EPYC).", "one phase's r²SCAN+rVV10 relaxations in our DFT code as a clamped film, with starts and steps from PET-MAD (96 atoms): 161 s on 4 vCPUs (AMD EPYC).", "r²SCAN+rVV10 relaxations and responses to fields and strains, for 1 phase, in our DFT code (96 atoms): 857 s on 8 vCPUs (AMD EPYC).", "the phases relaxed again in r²SCAN, in our DFT code, with steps from PET-MAD (96 atoms): 115 s on 4 vCPUs (AMD EPYC).", "r²SCAN relaxations and responses to fields and strains, for 1 phase, in our DFT code (96 atoms): 619 s on 8 vCPUs (AMD EPYC).", "the phases relaxed again in PBEsol, in our DFT code, with steps from PET-MAD (96 atoms): 97 s on 4 vCPUs (AMD EPYC).", "PBEsol relaxations and responses to fields and strains, for 1 phase, in our DFT code (96 atoms): 388 s on 8 vCPUs (AMD EPYC).", "the phases relaxed again in LDA, in our DFT code, with steps from PET-MAD (96 atoms): 105 s on 4 vCPUs (AMD EPYC).", "LDA relaxations and responses to fields and strains, for 1 phase, in our DFT code (96 atoms): 322 s on 8 vCPUs (AMD EPYC).", "HSE06 single points in our DFT code, with a search for lower electronic states (96 atoms): 13 s on one H200."]}